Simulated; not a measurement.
{"formula": "V3B4", "space_group": "Immm", "property": "surface energy and work function", "of": {"face": "(0 1 1)", "termination": "half a plane of V, with V at 0.55 Å and B at 1.07 Å beneath it as cut"}, "method": {"name": "r²SCAN on a slab", "program": "dft", "known_error": "In our r²SCAN tests, work functions were 0.2 eV too low on average and up to 0.7 (37 faces of 16 crystals), and five elements' mean surface energies within 21% of measurement; compounds' are untested."}, "notes": ["The surface stress is rough: in our test on one face of a metal, it went from 0.8 to 1.9 N/m with the mesh and the thickness.", "The cut leaves half of one plane on each side, and a face that ends in a whole plane can have very different values.", "The cut breaks 59.9 V–B (2.20 to 2.35 Å) and 35.0 V–V (2.68 to 3.03 Å) bonds per nm², for the two new faces together.", "The slab is bare and stoichiometric. A learned potential (PET-OMat) chose its cut and starting positions, from which r²SCAN relaxed it. A reconstruction may have been missed, and no other thickness was tried."], "structure": {"cell": {"a": 2.967, "b": 3.025, "c": 13.155}, "sites": [["V", "2a", 0, 0, 0], ["V", "4j", 0.5, 0, 0.1875], ["B", "4i", 0, 0, 0.4344], ["B", "4j", 0.5, 0, 0.3633]], "relaxed_in": "r²SCAN", "starting_structure": "a calculated one from the Materials Project", "slab": {"atoms": 56, "thickness_A": 11.8, "surface_cell": {"a": 2.97, "b": 13.5, "gamma": 90.0}}}, "values": {"surface_energy_J_per_m2": 4.29, "work_function_eV": 3.84, "tensile_surface_stress_averaged_over_directions_N_per_m": 1.9, "outer_atoms_move_out_from_slab_middle_A": {"V": -0.2}}, "ground_state": {"method": "r²SCAN", "program": "dft", "energy_above_hull_meV_per_atom": 0, "magnetic_order": "none"}, "notes_on_the_results": {"notes": ["Another cut of this face gives 4.27 J/m², as the mean of its two sides."]}, "run_times": {"this_property": ["The learned potential PET-OMat, first guess at the structure, which DFT may not use (7 atoms): 7 s on 4 vCPUs (AMD EPYC).", "The learned potential PET-OMat, screening and relaxations of candidate slabs, 3 runs (at most 112 atoms): from 29 s (1 face) to 2.4 min (14 faces) on 16 vCPUs (AMD EPYC), summing to 3.8 min.", "r²SCAN relaxation in a fixed cell, 4 runs (cell with vacuum): from 12 s (14 atoms, 156 k-points, 4 steps) to 2.2 min (56 atoms, 39 k-points, 6 steps) on 16 vCPUs (AMD EPYC), summing to 5.7 min.", "r²SCAN single point, 7 runs: from 10 s (7 atoms, 3,344 k-points) to 91 s (28 atoms, 152 k-points, cell with vacuum) on 16 vCPUs, summing to 5.2 min.", "r²SCAN single point (7 atoms, 3,432 k-points): 49 s on 4 vCPUs (AMD EPYC).", "Together these used 4.0 vCPU-hours.", "These runs were for 4 cuts of its faces together."]}}